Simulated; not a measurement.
{"formula": "BiMnCl6", "space_group": "C2", "property": "magnetic ordering temperature, exchange couplings and magnons", "method": {"name": "r²SCAN+U+rVV10 (U = 1.7 eV on Mn) fit to collinear orders' energies, with a classical Monte Carlo", "program": "The DFT code and UppASD 6.0.2", "known_error": "On oxides and fluorides with a U it was mostly too low, and came within a quarter of the measured ordering temperature for 7 of 9 in our first test but only 1 of 11 in a second, where it gave 0.1 to 2 times the measured one, and it was far too high for a ferromagnetic iodide."}, "notes": ["These values belong to the calculated collinear order, which may well not be the real one, and another order would have others.", "The couplings are from the energies of collinear orders, with the relaxed crystal held. 16 runs were made, in cells of up to 32 atoms. The k-meshes have 24 to 60 points.", "The model leaves out anisotropy, which can hold a collinear order against a small gain.", "The Curie–Weiss temperature is much rougher than an ordering temperature, and can have the wrong sign where couplings compete.", "A coupling's neighbours are the number of such pairs that an atom of its first site has, on average.", "With the same couplings, quantum spins S would have mean-field and Curie–Weiss temperatures (S + 1)/S times as large as these classical ones.", "With a U the couplings and magnons may still be too strong. Classical spins order too low, which can hide that in the temperature.", "The values leave out spin–orbit coupling.", "The remaining notes are on the crystal's structure and ground state.", "In our tests on five chlorides and bromides, the gap in r²SCAN with a U was up to 1.5 eV too narrow.", "r²SCAN+U+rVV10 can choose the wrong magnetic order, or give one to a crystal that really has none."], "caution": "Some of these results are doubtful; see the notes after them.", "structure": {"cell": {"a": 6.484, "b": 11.581, "c": 6.069, "beta": 108.86}, "sites": [["Bi", "2a", 0, 0, 0], ["Mn", "2a", 0, 0.3246, 0], ["Cl", "4c", 0.2165, 0.3208, 0.77], ["Cl", "4c", 0.2281, 0.1701, 0.2526], ["Cl", "4c", 0.2298, 0.4712, 0.256]], "relaxed_in": "r²SCAN+U+rVV10 (U = 1.7 eV on Mn)", "starting_structure": "a calculated one from the Open Quantum Materials Database"}, "values": {"curie_temperature_K": null, "mean_field_temperature_K": null, "curie_weiss_temperature_K": 4.0, "model_keeps_the_order": false, "magnon_bandwidth_meV": null, "mean_spins_with_what_they_induce_μB": {"Mn": 4.0}, "chief_couplings": [{"pair": "Mn–Mn", "distance_Å": 6.07, "neighbours": 2, "J_meV": 0.34}, {"pair": "Mn–Mn", "distance_Å": 6.48, "neighbours": 2, "J_meV": 0.02}, {"pair": "Mn–Mn", "distance_Å": 6.64, "neighbours": 4, "J_meV": -0.19}, {"pair": "Mn–Mn", "distance_Å": 7.31, "neighbours": 2, "J_meV": -0.07}, {"pair": "Mn–Mn", "distance_Å": 8.26, "neighbours": 4, "J_meV": 0.31}]}, "ground_state": {"method": "r²SCAN+U+rVV10", "program": "dft", "energy_above_hull_meV_per_atom": 31, "magnetic_order": "ferromagnetic", "kind_of_order_is_decided_in_this_method": false}, "notes_on_the_results": {"notes": ["They are fitted to E = −Σ J e·e over pairs of unit vectors, so a positive J favours parallel spins. There are 5 couplings, out to 8.3 Å, which take in those of longer bonds. The fit misses the energies by 0.01 meV per spin, where those energies span 2.0 meV per spin. One of the orders lies 0.24 meV per spin below the calculated order.", "All of one atom's couplings add up to: Mn +1.04 meV.", "Cooled in UppASD, the model ends in a spiral with a period of about 8.9 Å, 0.28 meV per spin below this order. That gain is 34.8% of the cooled state's energy. In that state the Mn–Mn pairs at 6.07 Å that are parallel in this order have a mean cosine of −0.14, and the Mn–Mn pairs at 6.64 Å that are parallel in this order have a mean cosine of −0.71.", "In a classical Monte Carlo (UppASD) the cooled state orders at 3.6 K, against 6.1 K in mean field. Since that state isn't the collinear order that was calculated, neither of its temperatures is given as a value.", "The remaining notes are on the crystal's structure and ground state.", "The magnetic order is undecided, since the lowest states are too close to rank with confidence.", "The gap depends on the order: in r²SCAN+U+rVV10 and on the same k-points, another state, with opposed spins and no net moment, has a gap that is 0.11 eV wider."]}, "run_times": {"this_property": ["r²SCAN+U+rVV10 single point, 16 runs (spin-polarised): from 9 s (16 atoms, 48 k-points) to 67 s (32 atoms, 30 k-points) on 16 vCPUs, summing to 8.0 min.", "UppASD, classical Heisenberg Monte Carlo temperature scan with the model's ground state (1 spin and 7 couplings per cell, supercells of some thousands of spins): 38 s on 16 vCPUs (Intel Xeon).", "Together these used 2.3 vCPU-hours."]}}